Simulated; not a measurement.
{"formula": "GaAl3Sb4", "space_group": "P-43m", "property": "point defect", "of": {"defect": "Sb on Ga's site"}, "method": {"name": "DD-RSH-CAM supercell at one k-point, with the atoms held where r²SCAN+rVV10 left them after a search in PBEsol, and corrected for its size", "program": "Our DFT code for the hybrid's energies, with VASP 6.6.1 for the search and the defect's orbitals, our DFT code for the band gap and the permittivities, and pydefect 0.10.1 for the correction", "known_error": "This sort of defect wasn't checked systematically, but donors' levels deeper than 0.1 eV were 0.4 eV from measured ones on average, and anion vacancies' 0.2 eV. Those checks against measurement, and any on this hybrid's levels in the notes, took its energies from VASP, and weren't repeated with our DFT code's, which are used here."}, "notes": ["Charges from +2 to 0 were calculated, in a supercell of 48 atoms whose images lie 10.6 Å apart. There, at one mean-value k-point, away from Γ, VASP relaxed seven defect structures with PBEsol, and then, with r²SCAN+rVV10, the best at each charge that the defect held. A relaxation stops, often at its first step in the second functional, once it is predicted to gain under 4 meV more in the first or 8 meV in the second, and that gain is counted. One that runs out of steps may have up to 50 meV left. The size correction (after Kumagai and Oba) uses a static permittivity of 12.5.", "Only the nearest neighbours are listed, so longer bonds may be left out.", "The remaining notes are on the crystal's structure and ground state.", "Without spin–orbit coupling, a narrow gap in r²SCAN+rVV10 of a compound of Sb, Te, Hg or Tl can be too wide as well as too narrow.", "With spin–orbit coupling a gap in r²SCAN+rVV10 is usually too narrow, so it needn't be nearer the real one than the gap without."], "caution": "Some of these results are doubtful; see the notes after them.", "values": {"host_band_gap_eV": 1.23, "stable_charges": [2, 1, 0], "further_charges_may_be_stable": true, "transition_levels": [{"charges": "+2/+1", "above_valence_band_eV": 0.51, "below_conduction_band_eV": 0.72}, {"charges": "+1/0", "above_valence_band_eV": 0.85, "below_conduction_band_eV": 0.37}]}, "structure": {"cell": {"a": 6.146}, "sites": [["Ga", "1a", 0, 0, 0], ["Al", "3c", 0, 0.5, 0.5], ["Sb", "4e", 0.2494, 0.2494, 0.2494]], "relaxed_in": "r²SCAN+rVV10", "starting_structure": "an ordered model of a disordered alloy, made by putting other elements into a structure from the Materials Project or the Crystallography Open Database and relaxing it with the learned potential PET-OMat"}, "ground_state": {"method": "r²SCAN+rVV10", "program": "our DFT code", "energy_above_hull_meV_per_atom": 2, "magnetic_order": "none"}, "notes_on_the_results": {"notes": ["VASP then ran DD-RSH-CAM on three of the defect's structures and on the perfect cell, with the atoms held. Those are the states that were stable in r²SCAN or might become so, and the hybrid hasn't tested any other charge. The valence-band top is the perfect cell's highest level, moved by r²SCAN's step from its k-point to the true top, and the gap of 1.2 eV is DD-RSH-CAM's by our DFT code. These values leave out spin–orbit coupling, which narrows the ground state's gap by 0.21 eV. DD-RSH-CAM's share of exact exchange falls from 100% at short range to 9% at long range, which is the inverse of the crystal's electronic permittivity, and is half way between at 0.4 Å. Our DFT code then ran each of VASP's DD-RSH-CAM supercells again, with its own PAW files, starting from VASP's spins, and sought no other spin. The hybrid's energies and forces, the potentials for its size corrections and the perfect cell's levels are all our DFT code's. VASP's runs give only the shapes and heights of the defect's orbitals, which decide whether a state counts, and the atoms' shares of the spin.", "As the Fermi level rises through the gap, the defect's charge goes from +2 to +1, then 0. (+2/+1) lies 0.51 eV above the valence-band top and 0.72 eV below the conduction-band bottom. (+1/0) lies 0.85 eV above the valence-band top and 0.37 eV below the conduction-band bottom. No negative state was found to be stable in the gap.", "Counting from the valence-band top, the study from r²SCAN+rVV10's energies, in HSE06's gap of 1.1 eV, has (+2/+1) at 0.38 eV; (+1/0) at 0.76 eV. That puts (+2/+1) 0.74 eV and (+1/0) 0.36 eV below HSE06's conduction-band bottom.", "At a charge of +2, it has 4 Sb at 2.84 Å, where Ga had 4 Sb at 2.65 Å. At a charge of +1, with one unpaired electron and 77% of the atoms' spin on five Sb, it has 4 Sb at 2.89 Å, where Ga had 4 Sb at 2.65 Å. At a charge of 0, it has 4 Sb at 2.94 Å, where Ga had 4 Sb at 2.65 Å.", "No run was made at a negative charge, since the search stops where PBEsol shows no level of the defect's own for more electrons, so such a state isn't ruled out."]}, "run_times": {"this_property": ["Our DFT code, r²SCAN DFPT permittivity and Born charges with their ground state (8 atoms, 5×5×5 k-mesh, 7×7×7 k-mesh for the density and further k-points of its own for the field's response): 25 s on 16 vCPUs (AMD EPYC).", "Our DFT code, RPA@r²SCAN dielectric matrix at one q-point with its ground state (8 atoms, 4 k-points, 968 empty bands, 150 eV screening cutoff): 12 s on 16 vCPUs (AMD EPYC).", "Our DFT code, DD-RSH-CAM single point (8 atoms, 54 k-points): 22 s on 16 vCPUs (AMD EPYC).", "Our DFT code, r²SCAN single point, 2 runs (8 atoms): 5 s (54 k-points) and 8 s (256 k-points) on 4 vCPUs (AMD EPYC).", "Our DFT code, r²SCAN single point with band energies, 3 runs (8 atoms, 5×5×5 k-mesh): from 6 s (bands at 4 k-points) to 11 s (bands at 36 k-points) on 4 vCPUs (AMD EPYC), summing to 23 s.", "Our DFT code, HSE06 single point (8 atoms, 54 k-points): 17 s on 16 vCPUs (AMD EPYC).", "Our DFT code, r²SCAN DFPT Γ-point phonons, permittivity and Born charges with their ground state (8 atoms, 5×5×5 k-mesh, 7×7×7 k-mesh for the density and further k-points of its own for the field's response): 27 s on 16 vCPUs (AMD EPYC).", "pydefect, finite-size charge corrections, 9 runs: 2 to 3 s each on 4 vCPUs (AMD EPYC), summing to 24 s.", "Our DFT code, DD-RSH-CAM single point of a supercell, 4 runs (48 atoms, 1 k-point): from 41 s to 5.8 min (spin-polarised) on 4 vCPUs (Intel Xeon), summing to 15 min.", "Its runs, timed or not, include those on the perfect crystal, and the semilocal search for the defect's structures."]}}